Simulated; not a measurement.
{"formula": "V5CrRu2", "space_group": "I4/mmm", "property": "orbital make-up of the electronic states", "method": {"name": "r²SCAN, with Löwdin's projections of the states", "program": "our DFT code", "known_error": "In our tests on 61 crystals, our DFT code and VASP agreed within 0.05 eV on a centre and 1 point on a share nine times in ten, but another choice of orbitals often changes a share by 10 to 60% of itself, and typically moves a centre by 0.1 eV, or by 0.3 for an early metal's d and 0.7 for a metal's p."}, "notes": ["Our DFT code projects the states on free atoms' orbitals, made orthogonal by Löwdin's method, and our own script averages over energy, so counts and shares are approximate.", "A shell's centre is the mean energy of the middle 80% of its filled states, over all its element's atoms, and its marks are the means around their 10% and 90% points. Its count includes its share of the bonds, so a formally empty shell has one too.", "Energies are from the Fermi level, and states are counted down to −12 eV, or −17 for V 3d and Cr 3d. A shell may have gaps between its marks, so its centre is a mean and needn't be a level. Weight in a distant band can pull a mark far out, and the centre too.", "Densities of states are of both spins, and are converged to about 5%, except beside narrow peaks and in dips. Those at the Fermi level are averaged over about 0.1 eV, so beside a steep edge they take in its tail.", "The rest of the states lies in shells that aren't named, such as most elements' outer s, or in no orbital, as between the atoms. Most metals' empty p shells aren't projected on, so their neighbours' counts and shares take in part of that weight.", "The remaining notes are on the crystal's structure and ground state.", "r²SCAN puts the magnetic metals Cr, Fe and Co too low in energy beside many of their compounds, so one that has been made can seem unstable, most of all where that element is among its competing phases.", "r²SCAN can give a metal moments that are too large, or that the real one lacks, and can choose the wrong order."], "values": {"filled_shells": {"V 3d": {"electrons_per_atom": 3.9, "centre_eV": -2.01, "lower_mark_eV": -4.1, "upper_mark_eV": -0.6}, "Cr 3d": {"electrons_per_atom": 5.2, "centre_eV": -1.88, "lower_mark_eV": -3.5, "upper_mark_eV": -0.7}, "Ru 4d": {"electrons_per_atom": 7.3, "centre_eV": -3.32, "lower_mark_eV": -4.8, "upper_mark_eV": -1.5}}, "states_at_the_fermi_level_per_eV_per_atom": 0.39, "mean_states_per_eV_per_atom_in_ranges_from_the_fermi_level": {"−1.5 to 0 eV": 1.05, "−0.3 to 0 eV": 0.53, "0 to 0.3 eV": 0.46, "0 to 1.5 eV": 1.13}, "shares_at_the_fermi_level_percent": {"V 3d": 62, "Ru 4d": 12, "Cr 3d": 11, "the rest": 15}, "states_at_the_fermi_level_per_eV_per_atom_of_its_element": {"V 3d": 0.38, "Cr 3d": 0.34, "Ru 4d": 0.18}}, "structure": {"cell": {"a": 4.181, "c": 11.905}, "sites": [["V", "2a", 0, 0, 0], ["V", "8g", 0, 0.5, 0.1215], ["Cr", "2b", 0, 0, 0.5], ["Ru", "4e", 0, 0, 0.2505]], "relaxed_in": "r²SCAN", "starting_structure": "a calculated one from the Alexandria database"}, "ground_state": {"method": "r²SCAN", "program": "our DFT code", "energy_above_hull_meV_per_atom": 22, "magnetic_order": "ferrimagnetic"}, "notes_on_the_results": {"notes": ["Within 1.5 eV of the Fermi level the density of states, per eV and atom and averaged over about 0.1 eV, is highest (2.08) at the upper end of that range. Within 1.5 eV of the Fermi level it is lowest (0.39) at the Fermi level."]}, "run_times": {"this_property": ["Our DFT code, r²SCAN single point with density of states (8 atoms, 9×9×9 k-mesh, 17×17×17 k-mesh for the density of states, spin-polarised): 46 s on 16 vCPUs (AMD EPYC)."]}}